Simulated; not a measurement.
{"property": "core-level binding energies and their shifts (XPS)", "surface": "AlN(10-10), with one NH₂ on each top Al and one H on each top N", "species": "What this step leaves on the surface.", "step": "First ligand exchange, on AlN(10-10), with one NH₂ on each top Al and one H on each top N: AlMe₂(OiPr) monomer binds at N–H and loses Me as CH₄", "equation": "N–H* + AlMe₂(OiPr) → N–AlMe(OiPr)* + CH₄", "notation": "A star marks what is bound to the surface. Me is methyl and OiPr is isopropoxo. AlMe₂(OiPr) arrives as a monomer. Such compounds can form dimers or chains, and the energies leave out what it takes to part those.", "molecules": ["AlMe₂(OiPr), isopropoxodimethylaluminium (DMAI)", "CH₄, methane"], "structure_from": "r²SCAN+rVV10 in our DFT code relaxed it, after a search with a learned potential. In that functional the step's energy is -2.97 eV, where a negative one is downhill. That doesn't show that the step occurs, and the product may have lower forms.", "series": ["Core levels after a step on several surfaces: AlMe₂(OiPr) monomer binds at X–H and loses Me as CH₄, changing the surface", "Core levels after a step on AlN(10-10), with one NH₂ on each top Al and one H on each top N: a precursor of Al binds at N–H and loses Me as CH₄, changing the rest of the precursor", "Core levels after a step on AlN(10-10), with one NH₂ on each top Al and one H on each top N: AlMe₂(OiPr) monomer loses one Me after another, the first as it arrives from the gas, changing the number of ligands already lost"], "slab": "The slab was cut from the bulk crystal, with 4 bilayers and the same ending on its back. That and the lowest 2 bilayers are held. The best arrangements from annealing with the learned potential PET-MAD-S were at most 0.01 eV lower in DFT. Here its cell has 49 Al, 60 N, 45 H, 4 C and O in all, on 0.93 nm², which makes 1.08 of the added species per nm².", "definition": "A binding energy is the energy that takes one electron out of that atom's core shell, with the other electrons relaxed and the nuclei held, as in the main line of an X-ray photoelectron spectrum (XPS). It counts from the clean face's vacuum level, with the substrate's own lines held where they are on the clean face, as spectra are aligned in practice. A measured spectrum counts from the sample's Fermi level, and so lies several eV lower, so it's the distances between the lines here, the substrate's included, that compare with one. A shift is this line less the other, so that a positive one is a higher binding energy. Its initial-state part is the change in the depth of the shell's Kohn–Sham level without a hole, and its final-state part is the rest, which is negative where the hole is better screened. Satellites, multiplets and vibrations are left out.", "method": "Plane-wave PAW DFT in VASP 6.6.1, in r²SCAN, HSE06 and PBEsol, all on that one structure, with a cutoff of 450 eV, real-space projectors, Gaussian smearing of 0.05 eV, the Γ point, and the Coulomb kernel cut off across the vacuum. The PAW files are Al_GW, N_GW, H, C and O. Each energy is the difference of two self-consistent total energies, with and without the hole (ΔSCF). The hole is spherical and has no spin, and the rest of the core is frozen. The runs have no spin. The electron leaves the slab. Our own classical correction turns the thin slab, with a hole in every cell, into a thick solid with one hole. It treats the hole as a charge in a layered dielectric (after Komsa and Pasquarello, Phys. Rev. Lett. 110, 095505, 2013), whose permittivity is the slab's own answer to a field in r²SCAN. With a hole the bands' fillings are held, with few or no empty bands, so VASP's warnings of too few bands and of their order are expected. The energy is minimised until a step gains under 3 meV, or for at most 16 steps (twice, if those still gain over 30), in PBEsol from the ground state's orbitals, and then in each other functional from the last one's. That aims at the state which grows out of the ground state, though where the hole pulls an empty level down, electrons can drift into it. Charges are Bader's, from critic2, and count the hole's own. They're only a rough guide to a shift, since a hole makes its atom's basin swell, and the border between two atoms of one element moves easily. So a species' gain of Bader electrons overstates what the hole draws from the slab, most of all where its atom is bonded to the surface. A bond here is a distance within about 0.4 Å of the sum of two covalent radii. For H that is 0.3 Å, so a line's fragment may be named without an H that bridges to the surface.", "scale": "The calculation gives only differences, so each functional is made to match one measured line of each element, which no shift depends on: Al 2p3/2 at 72.7 eV from the Fermi level in aluminium (as given by Preobrajenski et al., 2021), with HSE06 made to match r²SCAN on AlCl3 gas instead; O 1s at 539.9 eV in H2O gas (as given by Ozaki et al., 2016); C 1s at 290.84 eV in CH4 gas (as given by Wang and Chong, 2025); N 1s at 405.52 eV in NH3 gas (as given by Jana and Herbert, 2023). ", "known_errors": "Our lab check was on OH, water and small molecules on oxides, half of them on TiO₂. r²SCAN missed 14 measured shifts between two lines of one element in one sample by 0.30 eV on average, or 11% of their mean size (HSE06 by 0.31 eV and PBEsol by 0.29 eV), and by 1.1 at most, and had the right sign in 14 of the 14 of 0.2 eV or more. It missed 4 distances between lines of unlike elements by 0.34 eV on average, or 0.16% (HSE06 by 0.26 eV and PBEsol by 0.53 eV), and by 0.5 at most. That met our own marks. It had no case like this one, with such a species on this sort of substrate, so these values' errors may be larger. The scale of Al is set in a metallic crystal, and carries over to other materials less well. On such scales r²SCAN's binding energies of gases were off from measurements by -0.1 to +0.1 eV for Sn, -1.2 to -0.3 eV for Ti, -1.1 to -0.3 eV for Cr, +0.3 to +0.4 eV for Fe and +0.2 to +0.9 eV for Co (at most 0.3%), and no other element was tested. A distance between such a line and another element's has that error too, and shifts between like compounds should be surer. On the molecules by which we chose the PAW files, r²SCAN's shifts differed on average from those of all-electron PySCF, whose whole core relaxes, by 0.15 eV for Al (6%; 6 molecules; 0.09 eV in the final-state part alone), 0.03 eV for O (2%; 8 molecules; 0.05 eV in the final-state part alone), 0.05 eV for C (1%; 10 molecules; 0.03 eV in the final-state part alone) and 0.04 eV for N (1%; 8 molecules; 0.02 eV in the final-state part alone). In tests on a few insulators and semiconductors, a line moved by 0.03 eV on average and 0.16 at most with the holes twice as far apart, at the same coverage (21 holes, in PBEsol); by 0.03 eV on average and 0.10 at most with a thicker slab (9 holes, in PBEsol); by 0.01 eV on average and 0.08 at most with a finer k-mesh (15 holes, in PBEsol); by 0.03 eV on average and 0.13 at most with a cutoff of 600 eV and exact projectors (9 holes, in r²SCAN). Between our thin slabs of one compound, the distance of the substrate's own lines from each other varies by up to about 0.4 eV (0.7 in SrTiO₃). No shift of a surface species from a free molecule was checked against measurements, and such a one also has the error of the face's vacuum level. The lines are for this coverage, and include the field of the species in the other cells. In three PBEsol tests outside metals, a quarter of the coverage moved a line by 0.14 to 0.37 eV, or 14 to 27% of the species' change to the vacuum level. A line also depends on its structure: bonds 0.02 Å shorter moved one molecule's Hf 4f by 0.22 eV.", "doubts_on_the_structure": ["Each line's atom is described by its bonds in the structure that was used."], "substrate": {"about": "Its own lines are of a hole on one atom near the clean slab's middle, which is only 6 Å under its outermost atoms, moved by their initial-state shifts to the mean of that element's atoms there.", "binding_energy_eV": {"Al 2p3/2": {"r²SCAN": 77.44, "HSE06": 77.36, "PBEsol": 77.21}, "N 1s": {"r²SCAN": 400.87, "HSE06": 400.94, "PBEsol": 400.94}}, "electronic_permittivity_in_the_slab's_middle_in_r²SCAN": 4.1, "change_of_the_vacuum_level_from_the_clean_face's_in_r²SCAN_eV": -0.04}, "lines": [{"line": "Al 2p3/2", "atom": "Al1", "which_is": "Al in C4H10AlO, bonded to O and C, and to 2 N of the surface", "atoms_like_it_with_itself": 1, "bond_lengths_ang": {"O": [1.77], "C": [1.98], "surface N": [1.92, 1.94]}, "height_over_the_clean_face's_outermost_heavy_atom_ang": 0.1, "binding_energy_eV": {"r²SCAN": 77.58, "HSE06": 77.53, "PBEsol": 77.38}, "shifts": [{"from": "the substrate's own line", "eV": {"r²SCAN": 0.14, "HSE06": 0.16, "PBEsol": 0.17}, "initial-state_part_in_r²SCAN_eV": -0.26, "final-state_part_in_r²SCAN_eV": 0.4}, {"from": "free AlMe2(OiPr)'s Al bonded to O and 2 C", "eV": {"r²SCAN": -1.86, "HSE06": -1.9, "PBEsol": -1.99}, "initial-state_part_in_r²SCAN_eV": -0.45, "final-state_part_in_r²SCAN_eV": -1.41}], "in_r²SCAN": {"bader_charge_without_and_with_the_hole_e": [2.39, 2.65], "species'_gain_of_bader_electrons_with_the_hole": 0.37, "correction_for_the_hole's_images_already_included_eV": 4.0}}, {"line": "O 1s", "atom": "O2", "which_is": "O in C4H10AlO, bonded to C and Al", "atoms_like_it_with_itself": 1, "bond_lengths_ang": {"C": [1.42], "Al": [1.77]}, "hydrogen_bonds": ["accepted from N, 2.11 Å from the H", "accepted from N, 2.06 Å from the H"], "height_over_the_clean_face's_outermost_heavy_atom_ang": 0.8, "binding_energy_eV": {"r²SCAN": 535.32, "HSE06": 535.27, "PBEsol": 535.38}, "shifts": [{"from": "free AlMe2(OiPr)'s O bonded to C and Al", "eV": {"r²SCAN": -1.47, "HSE06": -1.47, "PBEsol": -1.54}, "initial-state_part_in_r²SCAN_eV": -0.33, "final-state_part_in_r²SCAN_eV": -1.14}], "in_r²SCAN": {"bader_charge_without_and_with_the_hole_e": [-1.38, -0.79], "species'_gain_of_bader_electrons_with_the_hole": 0.15, "correction_for_the_hole's_images_already_included_eV": 4.18}}, {"line": "C 1s", "atom": "C3", "which_is": "C in C4H10AlO, bonded to 3 H and Al", "atoms_like_it_with_itself": 1, "bond_lengths_ang": {"H": [1.09, 1.1, 1.1], "Al": [1.98]}, "height_over_the_clean_face's_outermost_heavy_atom_ang": 1.4, "binding_energy_eV": {"r²SCAN": 287.86, "HSE06": 287.9, "PBEsol": 287.88}, "shifts": [{"from": "free AlMe2(OiPr)'s C bonded to 3 H and Al", "eV": {"r²SCAN": -1.72, "HSE06": -1.71, "PBEsol": -1.79}, "initial-state_part_in_r²SCAN_eV": -0.42, "final-state_part_in_r²SCAN_eV": -1.3}], "in_r²SCAN": {"bader_charge_without_and_with_the_hole_e": [-0.59, -1.35], "species'_gain_of_bader_electrons_with_the_hole": 0.15, "correction_for_the_hole's_images_already_included_eV": 4.16}}, {"line": "C 1s", "atom": "C4", "which_is": "C in C4H10AlO, bonded to H, O and 2 C", "atoms_like_it_with_itself": 1, "bond_lengths_ang": {"H": [1.1], "O": [1.42], "C": [1.52, 1.53]}, "height_over_the_clean_face's_outermost_heavy_atom_ang": 2.2, "binding_energy_eV": {"r²SCAN": 290.87, "HSE06": 290.92, "PBEsol": 290.84}, "shifts": [{"from": "free AlMe2(OiPr)'s C bonded to H, O and 2 C", "eV": {"r²SCAN": -1.02, "HSE06": -1.01, "PBEsol": -1.1}, "initial-state_part_in_r²SCAN_eV": 0.02, "final-state_part_in_r²SCAN_eV": -1.04}], "in_r²SCAN": {"bader_charge_without_and_with_the_hole_e": [0.58, -0.53], "species'_gain_of_bader_electrons_with_the_hole": 0.11, "correction_for_the_hole's_images_already_included_eV": 4.35}}, {"line": "C 1s", "atom": "C5", "which_is": "C in C4H10AlO, bonded to 3 H and C", "atoms_like_it_with_itself": 2, "bond_lengths_ang": {"H": [1.09, 1.09, 1.09], "C": [1.52]}, "height_over_the_clean_face's_outermost_heavy_atom_ang": 2.3, "binding_energy_eV": {"r²SCAN": 289.26, "HSE06": 289.29, "PBEsol": 289.21}, "shifts": [{"from": "free AlMe2(OiPr)'s C bonded to 3 H and C", "eV": {"r²SCAN": -1.03, "HSE06": -1.01, "PBEsol": -1.11}, "initial-state_part_in_r²SCAN_eV": 0.06, "final-state_part_in_r²SCAN_eV": -1.09}], "in_r²SCAN": {"bader_charge_without_and_with_the_hole_e": [-0.01, -1.1], "species'_gain_of_bader_electrons_with_the_hole": 0.1, "correction_for_the_hole's_images_already_included_eV": 4.37}}, {"line": "N 1s", "atom": "N6", "which_is": "surface N bonded to 2 H and Al, and to Al of the species", "atoms_like_it_with_itself": 1, "bond_lengths_ang": {"H": [1.02, 1.02], "Al": [1.88], "species Al": [1.94]}, "hydrogen_bonds": ["donated to N, 2.15 Å from the H", "donated to N, 2.18 Å from the H"], "height_over_the_clean_face's_outermost_heavy_atom_ang": 0.0, "binding_energy_eV": {"r²SCAN": 402.67, "HSE06": 402.72, "PBEsol": 402.59}, "shifts": [{"from": "the substrate's own line", "eV": {"r²SCAN": 1.81, "HSE06": 1.79, "PBEsol": 1.65}, "initial-state_part_in_r²SCAN_eV": 0.79, "final-state_part_in_r²SCAN_eV": 1.02}], "in_r²SCAN": {"bader_charge_without_and_with_the_hole_e": [-1.74, -1.51], "correction_for_the_hole's_images_already_included_eV": 3.95}}, {"line": "N 1s", "atom": "N7", "which_is": "surface N bonded to 3 Al, and to Al of the species", "atoms_like_it_with_itself": 1, "bond_lengths_ang": {"Al": [1.88, 1.89, 1.9], "species Al": [1.92]}, "height_over_the_clean_face's_outermost_heavy_atom_ang": -1.7, "binding_energy_eV": {"r²SCAN": 400.97, "HSE06": 401.04, "PBEsol": 401.05}, "shifts": [{"from": "the substrate's own line", "eV": {"r²SCAN": 0.1, "HSE06": 0.1, "PBEsol": 0.11}, "initial-state_part_in_r²SCAN_eV": 0.01, "final-state_part_in_r²SCAN_eV": 0.09}], "in_r²SCAN": {"bader_charge_without_and_with_the_hole_e": [-2.4, -1.77], "correction_for_the_hole's_images_already_included_eV": 3.79}}], "agreement_of_the_functionals": {"shifts_whose_sign_they_agree_on": 8, "shifts_whose_sign_they_disagree_on": 0, "their_mean_span": "0.08 eV, or 7% of the shifts' mean size"}, "clean_face's_top_atoms'_binding_energies_in_r²SCAN_eV": ["N bonded to 2 H and Al, 0.0 Å deep: 401.86", "Al bonded to 4 N, 1.7 Å deep: 77.46", "N bonded to H and 3 Al, 1.8 Å deep: 401.85", "N bonded to 4 Al, 2.7 Å deep: 400.91", "Al bonded to 4 N, 2.7 Å deep: 77.59"], "structure": {"about": "In Å, with z along the outward normal. The atoms with lines are numbered, and the rest of the species and the slab's nearest atoms follow.", "cell_ang": [[10.556, 0.0, 0.0], [-4.685, 8.773, 0.0], [0.0, 0.0, 28.0]], "atoms": ["Al1 0.00 0.00 0.00", "O2 1.56 0.52 0.65", "C3 -1.03 -1.15 1.25", "C4 1.98 0.50 2.00", "C5 3.33 1.19 2.12", "N6 -0.98 1.67 -0.15", "N7 0.18 -0.51 -1.84", "H -1.58 -1.99 0.82", "H -1.73 -0.56 1.84", "H -0.35 -1.60 1.99", "C 0.97 1.18 2.92", "H 1.31 1.16 3.96", "H 0.00 0.69 2.88", "H 0.84 2.22 2.63", "H 2.09 -0.55 2.33", "H 4.04 0.77 1.40", "H 3.24 2.26 1.92", "H 3.75 1.06 3.13", "H -1.90 1.57 0.29", "H -0.44 2.41 0.30", "Al -1.43 -0.71 -2.79", "Al -1.27 2.19 -1.94", "Al 1.24 0.72 -2.80", "Al 1.07 -2.19 -1.87", "H 1.70 2.55 0.38", "H -3.25 -0.21 0.41", "H 2.74 1.13 -0.99", "H 3.48 -1.08 0.50", "H 0.84 -2.74 0.60", "H -2.71 -1.74 -1.00", "H -4.40 0.95 0.56", "H 5.23 4.69 0.41", "H 5.07 -0.99 0.17", "H 3.70 4.06 0.31", "N 4.49 4.41 -0.21", "N 4.18 -1.33 -0.19", "H 1.48 4.19 0.56", "N 1.45 3.41 -0.09", "N -2.55 -2.01 -1.97", "N -3.74 0.52 -0.09", "N 2.93 0.92 -1.98", "H 2.41 -2.65 0.15"]}, "run_times": ["the ground state of a slab in VASP, in PBEsol and then r²SCAN and then HSE06, with its answer to a field (159 atoms): 1,208 s on 16 vCPUs (AMD EPYC).", "a core hole of a slab in VASP, in PBEsol and then r²SCAN and then HSE06, 7 runs (159 atoms): 500 to 726 s each on 16 vCPUs (AMD EPYC, Intel Xeon)."]}